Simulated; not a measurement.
{"film": "amorphous In–Ga oxide (In:Ga = 1:2)", "defect": "one or two trapped holes", "series": "Trapped holes in amorphous In–Ga oxide (In:Ga = 1:2), from site to site", "method": "Plane-wave PAW DFT in our DFT code, at the one k-point (¼, ¼, ¼) and at the film's own fixed lattice. r²SCAN found the structures, with the middle of a smooth cutoff at 330 eV in the searches and then at 540 eV. HSE06, DD-PBE0 and HISS are single points at those structures, at 510 eV. DD-PBE0 has 1/ε∞ = 0.284 of exact exchange, by the film's calculated ε∞, and HISS is a double range-separated hybrid. An even number of electrons was relaxed without spin, and then tested for a lower magnetic state in r²SCAN, but not in the hybrids. \"HSE06, relaxed\" is no single point, but has each structure converged again in HSE06. At each charge DFT relaxed starting structures about the site. Where a first round of those gave a form of the wanted sort, with an even number of electrons, a learned potential proposed more. The lowest form of that sort was taken, which needn't be the lowest in the cell. Where hops were searched, it then settled, step by step, into any lower minimum that it reaches with its charge kept, either over less than 0.2 eV or, if that minimum is no hop away, by a way no higher than its lowest hop. The film wasn't annealed about it. No atom comes or goes, and charge 0 is the perfect film. At +2 two O are bonded, as a peroxide. The first starts lay within about 3.5 Å of the chosen O, and were followed wherever they relaxed to. At +1 one hole is trapped, within 4.2 Å of the chosen O, and may lie on other atoms. A single hole counts as trapped if two atoms have at least 0.45 of its spin in r²SCAN, by Hirshfeld's moments. r²SCAN tends to spread a hole, and to distort the film too little about it. It may find none where a hybrid would, and the hybrids' single points may bind one too weakly. That, or a missed form, would make the correlation energy U too low. So a hole was also relaxed in HSE06 directly, with the metals pushed back from one O near the defect, and the spin set there. It began from r²SCAN's lowest minimum, or from the form with no hole, and r²SCAN's starts may include its result. In \"HSE06, relaxed\", levels and comparisons between sites take the lower of the two forms, unless that hole went over 4.2 Å away. Where it's over 0.1 eV the lower, those comparisons leave out the other methods' values that involve this charge, as a film's means always do. They leave out those values in every method where HSE06's hole didn't stay at the defect, and r²SCAN's lies over 0.2 eV above one that spread or went elsewhere. A formation energy has the Fermi level at the same method's conduction edge and has Kumagai and Oba's correction for a charge's images. A level (q/q′) is the Fermi level at which those charges' lowest forms tie. Unless they say otherwise, levels are counted from the same method's conduction edge in the perfect cell, with its atoms at rest, so a positive one is in the band. The valence edge is that cell's highest filled level, and a level under it means that the holes would rather be in the band. Two charges' forms may lie at different places, and what is calculated from both then includes the energy of that move. The edges are from a 2×2×2 mesh through Γ. Electrons that spread over more than a quarter of the atoms are the band's, and give no value. Atoms' charges and spins, lengths and harmonic wavenumbers are r²SCAN's, the last with all but the defect's own atoms held. A free energy adds the ideal gases, those atoms' modes and an O₂'s spin states, less the chosen O's three modes for each O of the film that those atoms include or replace, and no other change in the film's vibrations or edges. To see whether the glass itself had relaxed, each of r²SCAN's forms was undone and relaxed, which can miss a gain. A form one hop away wasn't, and may include one. It's the end of a hop that was recorded, and others may end lower. In, Ga and Zn count as bonded to O, F or N within 2.65, 2.35 and 2.5 Å, and to Cl within 0.35 more. Two anions are bonded within 2.1 Å, or 2.3 with Cl. A metal's count of O leaves out an added O₂. Its bond to O is broken or made if it passes that length by 0.15 Å on both sides. Coordinates are in Å from the middle of the defect's anions, or from the O that has most of a lone hole, as are a form's distances to the chosen site and to other forms. The film's change leaves out any atom that is added or taken out, with its bonds.", "film's_making": "The film is modelled by 8 cubic, periodic and stoichiometric cells of 180 atoms, with no surface and no hydrogen of their own. A learned potential cooled each from a melt, at 10 K/ps from 1,900 to 700 K, at no pressure. r²SCAN relaxed the cells to zero pressure, though a cube keeps a shear stress of about 1 GPa, and aged them: it put a vacancy (neutral, and +2) or a proton at each O, or a hydride beside each metal atom, relaxed, undid that and relaxed again, and kept any form that was over 0.04 eV lower with no O–O or metal–metal bond. A wider search can still find lower ones. A sputtered or ALD film isn't made so, and its structure may differ.", "known_errors": "At 30 sites of ten such defects in three compositions, r²SCAN's search was repeated with up to twice the starts and other random shakes. Of their 55 forms, 51 kept their energy within 0.05 eV. The other four differed by 0.3 to 0.5 eV (20 to 35% of r²SCAN's mean gap), two each way, so a search can miss a lower form. In cells four times as large, relaxed again in r²SCAN at the lower cutoff and with no new search, 55 formation energies moved by 0.13 eV, and 39 levels by 0.12 (root mean squares; both about 9% of that gap). Those of charged added O, of two holes and of two trapped electrons moved by up to 0.5. One lone hole spread further there. At the same structures, 16 r²SCAN levels differed in VASP by 0.04 eV, and 47 formation energies by 0.08 (root mean squares; 3 and 6% of that gap). From each method's conduction edge, 27 two-electron levels of added O, and of N, F or Cl in an O's place, lay on average 0.60 eV higher in r²SCAN than in the RPA with G₀W₀'s edge, and 0.42 higher in HSE06 (20 and 14% of G₀W₀'s gap). DD-PBE0's and HISS's differed from the RPA's by 2 and 4% of it (root mean squares).", "lab_check": "No energy or level of this defect in an amorphous film was compared with a measurement, so those and their trends with composition are unchecked. We found no sound measured energy of a peroxide of In, Ga or Zn. In crystals, the enthalpies of making Li₂O₂, SrO₂ and BaO₂ from their metals' oxides and O₂ were compared with measured ones, at 298 K and with r²SCAN's harmonic modes. HSE06's were too high by 0.29 eV for each added O (a root mean square; 49% of their size), which misses our bar of 0.2 eV, DD-PBE0's by 49%, HISS's by 41% and r²SCAN's by 27%. HSE06's changes between metals were off by 17% of the measured changes, within our bar of 50%. In crystalline β-Ga₂O₃ a spin resonance is put down to a hole that traps itself on one O, though that is disputed. r²SCAN's search found none there, which is a miss. HSE06's direct relaxation was added after that, and so doesn't count, but traps one, with its level 0.14 eV (3% of the gap) over the valence edge. HSE06's gap of amorphous InGaZnO₄ is 21% under measured ones, and DD-PBE0's and HISS's are 8 to 9% over.", "cell": {"atoms": "In24 Ga48 O108", "side_Å": 13.18, "film's_density_g/cm³": 5.82}, "site": "cell 8, site 78, an O that was chosen for having the largest share of its cell's highest filled level in r²SCAN", "that_O_in_the_perfect_film": {"its_metals_(and_how_many_O_each_has)": "Ga at 1.81 Å (5 O), Ga at 1.86 Å (5 O)", "Bader_charge_e": -1.31, "electron's_potential_energy_over_the_mean_at_O_eV": 1.22, "atoms_within_3.5_Å_of_it_xyz": "O 0.00 0.00 0.00; Ga -0.91 -0.91 1.28; Ga 1.63 0.77 0.48; O 1.70 1.31 -1.40; O -2.38 0.48 1.09; Ga 0.02 1.51 -2.32; O 2.77 -0.68 -0.06; O 0.54 -2.11 1.88; O -1.00 2.50 -1.02; O 1.58 0.48 2.37; Ga -2.41 1.60 -0.30; In 2.12 -0.76 -2.03; O -1.91 -2.46 0.78; O 0.52 -0.10 -3.19"}, "cell's_gap_eV": {"r²SCAN": 1.74, "HSE06": 2.8, "DD-PBE0": 3.84, "HISS": 3.78, "HSE06, relaxed": 2.84}, "calculated_static_permittivity_in_the_correction": 12.8, "charges": [{"charge": "+2", "starting_structures": "43, of which 3 shared their charge with a band, or had no bond to hold it", "it_is": "a peroxide ion", "bonds": ["O–O at 1.459 Å"], "its_anions": [{"atom": "O", "its_metals_(and_how_many_O_each_has)": "Ga at 1.95 Å (5 O), Ga at 2.02 Å (5 O)", "Bader_charge_e": -0.68}, {"atom": "O", "its_metals_(and_how_many_O_each_has)": "Ga at 1.89 Å (4 O), Ga at 1.94 Å (5 O)", "Bader_charge_e": -0.73}], "from_the_chosen_site_Å": 0.77, "film's_change": {"furthest_move": "O by 1.56 Å", "move_over_0.5_Å": "2 O", "bonds_broken": "1 In–O and 1 Ga–O"}, "atoms_within_3.5_Å_xyz": "O 0.39 -0.40 0.47; O -0.39 0.40 -0.47; Ga -2.18 0.80 0.01; Ga 0.52 0.79 -2.14; Ga -0.60 -1.52 1.73; Ga 2.25 0.31 0.79; O 2.15 0.66 -1.11; O -2.03 -0.18 1.49; O -1.30 1.08 -2.75; O 1.03 -0.77 -2.98; O 2.06 -0.01 2.64; O 3.14 -1.27 0.27; O 0.99 -2.54 2.06; O -3.22 -0.24 -1.15; In 2.64 -1.39 -1.74", "its_own_atoms'_wavenumbers_cm⁻¹": [908, 713, 540, 384, 169, 142], "formation_energy_eV": {"r²SCAN": 3.37, "HSE06": 3.7, "DD-PBE0": 4.59, "HISS": 4.55, "HSE06, relaxed": 3.74}, "of_which_the_images'_correction_in_r²SCAN_eV": 0.48}, {"charge": "+1", "starting_structures": "11", "atoms_with_at_least_0.1_of_the_hole's_spin": [{"atom": "O", "its_metals_(and_how_many_O_each_has)": "Ga at 1.88 Å (5 O), Ga at 2.01 Å (5 O)", "Bader_charge_e": -0.84, "spin": 0.74}, {"atom": "O", "its_metals_(and_how_many_O_each_has)": "Ga at 1.82 Å (4 O), Ga at 1.95 Å (5 O), In at 2.08 Å (5 O)", "Bader_charge_e": -1.24, "spin": 0.14, "from_the_first_Å": 2.46}], "from_the_chosen_site_Å": 0.42, "film's_change": {"furthest_move": "O by 0.42 Å"}, "atoms_within_3.5_Å_xyz": "O 0.00 0.00 0.00; Ga -1.21 -0.64 1.29; Ga 1.60 1.14 0.43; O 0.36 -1.72 1.72; O 1.37 1.63 -1.42; O 2.65 -0.29 -0.19; O 1.36 0.84 2.28; O -2.51 0.79 0.95; In 1.88 -0.42 -2.12; Ga -0.25 1.88 -2.47; O -2.15 -2.17 0.72; O -1.24 2.74 -1.08; O 0.25 0.22 -3.24; Ga -2.74 1.93 -0.43", "formation_energy_eV": {"r²SCAN": 1.77, "HSE06": 2.08, "DD-PBE0": 2.51, "HISS": 2.45, "HSE06, relaxed": 2.11}, "of_which_the_images'_correction_in_r²SCAN_eV": 0.13, "the_hole_as_it_relaxed_in_HSE06_directly,_with_that_method's_lengths_and_spins": {"atoms_with_at_least_0.1_of_the_hole's_spin": [{"atom": "O", "its_metals_(and_how_many_O_each_has)": "Ga at 1.88 Å (5 O), Ga at 2.03 Å (5 O)", "spin": 0.82}], "from_the_chosen_site_Å": 0.35, "from_the_other_charges'_forms_Å": {"+2": 1.1}, "film's_change": {"furthest_move": "O by 0.35 Å"}, "formation_energy_eV": {"HSE06, relaxed": 2.1}}}], "between_the_charges'_forms_in_r²SCAN_Å": {"+2 and +1": 1.2}, "levels_from_the_conduction_edge_eV": {"(+2/0)": {"r²SCAN": -1.68, "HSE06": -1.85, "DD-PBE0": -2.29, "HISS": -2.28, "HSE06, relaxed": -1.87}, "(+2/+1)": {"r²SCAN": -1.6, "HSE06": -1.62, "DD-PBE0": -2.08, "HISS": -2.1, "HSE06, relaxed": -1.63}, "(+1/0)": {"r²SCAN": -1.77, "HSE06": -2.08, "DD-PBE0": -2.51, "HISS": -2.45, "HSE06, relaxed": -2.1}}, "those_levels_over_the_valence_edge_eV": {"(+2/0)": {"r²SCAN": 0.06, "HSE06": 0.96, "DD-PBE0": 1.55, "HISS": 1.51, "HSE06, relaxed": 0.97}, "(+2/+1)": {"r²SCAN": 0.14, "HSE06": 1.19, "DD-PBE0": 1.76, "HISS": 1.69, "HSE06, relaxed": 1.21}, "(+1/0)": {"r²SCAN": -0.03, "HSE06": 0.72, "DD-PBE0": 1.34, "HISS": 1.33, "HSE06, relaxed": 0.74}}, "correlation_energy_U,_the_second_electron's_level_less_the_first's_eV": {"r²SCAN": -0.17, "HSE06": -0.46, "DD-PBE0": -0.42, "HISS": -0.36, "HSE06, relaxed": -0.47}, "notes": ["In r²SCAN the level (+1/0) is under the valence edge, so that charge's holes would rather be in the band."], "note_on_the_runs": "A run of rough relaxations has up to four, with the time of all and the steps of the longest.", "run_times": ["rough r²SCAN relaxations of a search, in our DFT code, 24 runs (180 atoms): 94 to 1,425 s each on 4 vCPUs (AMD EPYC, Intel Xeon).", "relaxations with a learned potential, and not DFT (180 atoms): 7 s on one shared H100.", "r²SCAN relaxation and single point, in our DFT code, 3 runs (180 atoms): 228 to 946 s each on 8 vCPUs (AMD EPYC, Intel Xeon).", "single points in HSE06, DD-PBE0, HISS, with the search for lower states, in our DFT code, 2 runs (180 atoms): 53 to 123 s each on one H100.", "HSE06 relaxation and single point, in our DFT code, 3 runs (180 atoms): 27 to 56 s each on one H100.", "r²SCAN force constants by finite differences, in our DFT code, 2 runs (180 atoms): 252 to 1,238 s each on 8 vCPUs (AMD EPYC, Intel Xeon).", "rough r²SCAN relaxations of a search, in our DFT code (180 atoms): 70 s on 8 vCPUs (AMD EPYC).", "single points in HSE06, DD-PBE0, HISS, with the search for lower states, in our DFT code (180 atoms): 38 s on one H200.", "HSE06 relaxation and single point, in our DFT code (180 atoms): 19 s on one H200.", "single points in r²SCAN, HSE06, DD-PBE0, HISS, with the search for lower states, in our DFT code (180 atoms): 131 s on one H200.", "single points in HSE06, with the search for lower states, in our DFT code (180 atoms): 2,797 s on 32 vCPUs (Intel Xeon)."]}